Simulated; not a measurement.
{"formula": "Rb3PrNd2S6", "space_group": "C2/m", "property": "Bader charges", "method": {"name": "r²SCAN+rVV10, with Bader's analysis of the density", "program": "our DFT code", "known_error": "In our tests on ten compounds of lanthanides with 4f in the core, our DFT code's charge on the lanthanide was 0.03 to 0.08 e higher than VASP's, and no other element's differed by more."}, "notes": ["A Bader charge is not an oxidation state: in a salt it's usually smaller, and in an alloy it also counts how the atoms share the space.", "Our own script averages the atoms' charges, and gives any maximum of the density on a bond between two like atoms of a non-metal or metalloid to those atoms.", "The remaining notes are on the crystal's structure and ground state.", "Pr and Nd are calculated as trivalent, with their 4f electrons held in the core, so those moments and levels are left out. Their PAW files are pslibrary's, regenerated with an added f projector that was set by agreement with VASP.", "The gap in r²SCAN+rVV10 is usually too narrow, but the 4f levels that are left out, above all Pr's and Tb's, can really lie inside a wide gap, and make the real one narrower still."], "values": {"mean_charges_e": {"Rb": 0.8, "Pr": 1.97, "Nd": 1.96, "S": -1.38}, "mean_basin_volumes_Å3": {"Rb": 27.9, "Pr": 20.1, "Nd": 19.4, "S": 34.7}}, "structure": {"cell": {"a": 7.283, "b": 12.617, "c": 8.009, "beta": 107.64}, "sites": [["Rb", "2a", 0, 0, 0], ["Rb", "4g", 0, 0.3335, 0], ["Pr", "2d", 0, 0.5, 0.5], ["Nd", "4h", 0, 0.1666, 0.5], ["S", "4i", 0.2316, 0, 0.7007], ["S", "8j", 0.2345, 0.3324, 0.7006]], "relaxed_in": "r²SCAN+rVV10", "starting_structure": "a calculated one from the Alexandria database"}, "ground_state": {"method": "r²SCAN+rVV10", "program": "our DFT code", "energy_above_hull_meV_per_atom": 0, "magnetic_order_without_4f_moments": "none"}, "run_times": {"this_property": ["Our DFT code, r²SCAN+rVV10 single point with Bader charges (12 atoms, 108 k-points): 18 s on 16 vCPUs (Intel Xeon)."]}}